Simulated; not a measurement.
{"formula": "FeCrO2Cl2", "space_group": "Pmm2", "property": "orbital make-up of the electronic states", "method": {"name": "r²SCAN+U+rVV10 (U = 2.5 eV on Fe and 1 eV on Cr), with Löwdin's projections of the states", "program": "our DFT code", "known_error": "In our tests on eleven compounds of Cr to Ni, VASP's U, which acts on other orbitals than our DFT code's, gave the d states 1 to 9 points more of the valence edge, in one made the lowest empty state another band's, and moved the d states' centre up by up to 0.4 eV and the anion's p down by up to 0.6 in the five where those were compared, while another choice of orbitals often changes a share by 10 to 60% of itself."}, "notes": ["Our DFT code projects the states on free atoms' orbitals, made orthogonal by Löwdin's method, and our own script averages over energy, so counts and shares are approximate.", "A shell's centre is the mean energy of the middle 80% of its filled states, over all its element's atoms, and its marks are the means around their 10% and 90% points. Its count includes its share of the bonds, so a formally empty shell has one too.", "What a shell has below the lowest energy that is counted, as in the 2s bands of N, O and F, is left out, so its count can be short.", "Energies are from the valence-band top, and states are counted down to −12 eV. A shell may have gaps between its marks, so its centre is a mean and needn't be a level. Weight in a distant band can pull a mark far out, and the centre too.", "The U lowers the filled states of the shell that it acts on and raises the empty ones, so these figures depend on its size.", "The shares of the highest filled and the lowest empty state are means over any states that are degenerate with them. Those within 0.3 eV can differ, since a flatter band nearby can outweigh that state.", "The rest of the states lies in shells that aren't named, such as most elements' outer s, or in no orbital, as between the atoms. Most metals' empty p shells aren't projected on, so their neighbours' counts and shares take in part of that weight.", "The remaining notes are on the crystal's structure and ground state.", "In our tests on oxides, the gap in r²SCAN with a U missed measured ones by 0.5 eV on average, and was about as often too wide as too narrow.", "r²SCAN+U+rVV10 can choose the wrong magnetic order, or give one to a crystal that really has none."], "values": {"filled_shells": {"Fe 3d": {"electrons_per_atom": 5.7, "centre_eV": -6.55, "lower_mark_eV": -7.6, "upper_mark_eV": -2.7}, "Cr 3d": {"electrons_per_atom": 4.1, "centre_eV": -2.56, "lower_mark_eV": -5.3, "upper_mark_eV": -0.6}, "O 2p": {"electrons_per_atom": 5.1, "centre_eV": -3.92, "lower_mark_eV": -6.6, "upper_mark_eV": -1.5}, "Cl 3p": {"electrons_per_atom": 5.4, "centre_eV": -2.78, "lower_mark_eV": -4.7, "upper_mark_eV": -1.4}}, "shares_within_0.3_eV_of_the_valence_band_top_percent": {"Cr 3d": 48, "Cl 3p": 33, "O 2p": 17, "Fe 3d": 1, "the rest": 2}, "shares_within_0.3_eV_of_the_conduction_band_bottom_percent": {"Fe 3d": 87, "O 2p": 5, "Cr 3d": 3, "Cl 3p": 3, "the rest": 2}, "shares_of_the_highest_filled_state_percent": {"Cr 3d": 47, "Cl 3p": 32, "O 2p": 20, "the rest": 2}, "shares_of_the_lowest_empty_state_percent": {"Fe 3d": 92, "O 2p": 3, "Cr 3d": 1, "Cl 3p": 1, "the rest": 3}, "other_spins_edge_below_the_valence_band_top_eV": 0.91, "other_spins_edge_above_the_conduction_band_bottom_eV": 0.06, "top_and_bottom_have_opposite_spins": true}, "structure": {"cell": {"a": 3.242, "b": 3.84, "c": 7.769}, "sites": [["Fe", "1a", 0, 0, 0], ["Cr", "1d", 0.5, 0.5, 0.2223], ["O", "1b", 0, 0.5, 0.063], ["O", "1c", 0.5, 0, 0.165], ["Cl", "1b", 0, 0.5, 0.4379], ["Cl", "1c", 0.5, 0, 0.7775]], "relaxed_in": "r²SCAN+U+rVV10 (U = 2.5 eV on Fe and 1 eV on Cr)", "starting_structure": "a calculated one from the Open Quantum Materials Database"}, "ground_state": {"method": "r²SCAN+U+rVV10", "program": "our DFT code", "energy_above_hull_meV_per_atom": 28, "magnetic_order": "ferrimagnetic"}, "run_times": {"this_property": ["Our DFT code, r²SCAN+U+rVV10 single point with density of states (24 atoms, 4×4×4 k-mesh, 504-point k-mesh for the density of states, spin-polarised): 7.1 min on 16 vCPUs (Intel Xeon)."]}}